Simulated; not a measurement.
{"property": "how strain changes a point defect's energies", "host": "bcc W", "formula": "W", "defect": "Be on a site of W", "symbol": "Be_W", "method": "Plane-wave PAW DFT, in a supercell of 128 sites with 6×6×6 k-points, Methfessel–Paxton smearing of 0.2 eV and the defect's own symmetry, at 0 K and without vibrations, dispersion or spin–orbit coupling. It started on that site and was rattled and relaxed, and no other site was searched. PBEsol relaxed the atoms to 0.005 eV/Å without strain, and to 0.01 at each strain of the series. r²SCAN and RPBE each moved the atoms again, without strain. Each method has its own lattice and elastic constants, and its cutoff's middle is 390 eV in PBEsol, 450 eV in r²SCAN and 390 eV in RPBE. Each relaxed cell was searched for lower electronic states of that symmetry. A strained one starts from the unstrained structure and magnetic order, so another form may come lower under strain. Dipoles come from the stress less the perfect supercell's, averaged over the defect's own symmetry.", "known_error": "On about 4×4×4 k-points the main method (PBEsol, or RPBE in Fe, Co and Ni) missed 63 measured volumes of solutes and vacancies in elemental metals by just over 25% of their mean size on average, with every clear sign right, which narrowly fails a mark that was set beforehand. It was worst in iron and for both vacancies that were checked, whose contractions came out about twice the measured ones. No compound was checked. The series' departures from straight lines depend on the k-mesh, and are unsure.", "definitions": "Strain and stress are positive in tension. The conventional cell's a lies along x and its b in the plane of x and y, and tensors are listed as xx, yy, zz, yz, xz and xy. The elastic dipole is minus the formation energy's slope in the strain, with the atoms' chemical potentials fixed. The relaxation volume is that energy's slope in the pressure, where 1 Å³ is 6.24 meV/GPa. It's the crystal's change of volume at a fixed number of sites. An atom's listed neighbours are only its nearest, and may leave out bonds that are over about a tenth longer. Under biaxial strain the crystal is a film on the named plane with a free face, and under uniaxial stress a bar along the named direction with free sides, both by linear elasticity.", "notes": [], "host_crystal": {"space_group": "Im-3m", "a_b_c_Å": {"PBEsol": [3.154, 3.154, 3.154], "r²SCAN": [3.169, 3.169, 3.169], "RPBE": [3.197, 3.197, 3.197]}, "volume_per_atom_Å3": {"PBEsol": 15.69, "r²SCAN": 15.91, "RPBE": 16.34}, "bulk_modulus_GPa": {"PBEsol": 322, "r²SCAN": 319, "RPBE": 293}, "elastic_constants_in_PBEsol_GPa": {"C11": 549, "C12": 209, "C44": 149}}, "structure_in_PBEsol": {"point_group_within_0.04_Å": "m-3m", "in_words": "One Be has 8 W at 2.73 Å, and lies on a site of W, which in the perfect crystal has 8 neighbours at a mean 2.73 Å.", "nearest_atoms_Å": ["Be 0.00 0.00 0.00", "W 1.57 1.57 -1.57", "W -1.57 -1.57 1.57", "W -1.57 -1.57 -1.57", "W -1.57 1.57 -1.57", "W 1.57 1.57 1.57", "W 1.57 -1.57 -1.57", "W 1.57 -1.57 1.57", "W -1.57 1.57 1.57"]}, "Bader_charges_and_volumes_in_PBEsol": "Be +0.96 e and 5.3 Å³", "elastic_dipole_eV": {"PBEsol": [-9.3, -9.3, -9.3, 0.0, 0.0, 0.0], "r²SCAN": [-9.2, -9.2, -9.2, 0.0, 0.0, 0.0], "RPBE": [-8.6, -8.6, -8.6, 0.0, 0.0, 0.0]}, "relaxation_volume_Å3": {"PBEsol": -4.6, "r²SCAN": -4.6, "RPBE": -4.7}, "slopes_of_the_formation_energy": {"meV_per_%_of_biaxial_strain": {"(1 1 0)": {"PBEsol": 109, "r²SCAN": 109, "RPBE": 102}}, "meV_per_%_of_strain_under_uniaxial_stress": {"[1 0 0]": {"PBEsol": 42, "r²SCAN": 43, "RPBE": 39}}}, "agreement_of_the_methods": "Each of the defect's volumes and slopes has 3 methods. Of the 3 that aren't close to zero, they agree on every sign, and their range is a median 6% of the largest size.", "series_in_PBEsol": {"hydrostatic_pressure": {"volume_change_%": [-1.5, 0.0, 1.5], "pressure_GPa": [5.0, 0.0, -4.67], "defect": {"change_in_formation_energy_meV": [-147, 0, 132], "mean_distance_from_Be_to_its_8_nearest_W_Å": [2.711, 2.727, 2.743]}}, "biaxial_strain_on_(1 1 0)": {"strain_%": [-2.0, -1.0, 0.0, 1.0, 2.0], "stress_GPa": [-12.59, -5.97, 0.0, 5.35, 10.14], "volume_change_per_unit_strain": 1.17, "defect": {"change_in_formation_energy_meV": [-274, -124, 0, 94, 164], "mean_distance_from_Be_to_its_8_nearest_W_Å": [2.701, 2.714, 2.727, 2.74, 2.752]}}, "uniaxial_stress_along_[1 0 0]": {"strain_%": [-1.0, 0.0, 1.0], "stress_GPa": [-4.45, 0.0, 4.21], "volume_change_per_unit_strain": 0.45, "defect": {"change_in_formation_energy_meV": [-51, 0, 33], "mean_distance_from_Be_to_its_8_nearest_W_Å": [2.722, 2.727, 2.732]}}}, "run_times": ["PBEsol relaxation, in the DFT code (128 atoms): 89 s on 32 vCPUs (AMD EPYC 9755).", "PBEsol relaxation and search for lower states of the perfect supercell, in the DFT code (128 atoms): 66 s on 32 vCPUs (AMD EPYC).", "PBEsol relaxation and search for lower states, in the DFT code (128 atoms): 426 s on 32 vCPUs (AMD EPYC).", "PBEsol relaxations and searches for lower states under strain of the perfect supercell, in the DFT code, 3 runs (128 atoms): 230 to 774 s each on 32 vCPUs (AMD EPYC).", "PBEsol relaxations and searches for lower states under strain, in the DFT code, 3 runs (128 atoms): 1,092 to 1,910 s each on 32 vCPUs (AMD EPYC, Intel Xeon).", "r²SCAN relaxation and search for lower states of the perfect supercell, in the DFT code (128 atoms): 96 s on 32 vCPUs (AMD EPYC).", "r²SCAN relaxation and search for lower states, in the DFT code (128 atoms): 1,272 s on 32 vCPUs (Intel Xeon).", "RPBE relaxation and search for lower states of the perfect supercell, in the DFT code (128 atoms): 68 s on 32 vCPUs (AMD EPYC).", "RPBE relaxation and search for lower states, in the DFT code (128 atoms): 451 s on 32 vCPUs (Intel Xeon)."]}